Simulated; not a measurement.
{"formula": "CuGaSeS", "space_group": "Cc", "property": "lattice thermal conductivity", "of": {"temperature_K": 600}, "method": {"name": "the phonons' Boltzmann equation with three-phonon, four-phonon and isotope scattering, and wave-like tunnelling between branches, on forces from r²SCAN", "program": "The DFT code, phono3py 4.13 and FourPhonon 1.3, with our own scripts for the force constants", "known_error": "In our test of r²SCAN near 300 K on 7 crystals with such strongly damped phonons, it was typically a factor of 1.4 from the measured value, and mostly too low."}, "notes": ["Se and S are ordered here on sites with like surroundings, over which a real sample may mix them at random. The conductivity is the ordered model's. Scattering by disorder is left out, so the disordered alloy's may be several times lower, above all where it mixes unlike masses.", "The conductivity is a mean over directions, for the perfect lattice as it is at 0 K, whether or not that survives to this temperature.", "The force constants were fitted to the forces in 178 randomly displaced supercells, with Born charges found by perturbation theory with r²SCAN.", "The strongest bonds set the cubic forces' share, which says little of a loosely held atom.", "The carriers' medians are weighted by the heat that each mode carries, and that of the free path needn't be the product of the other two. These medians follow whichever modes still carry the heat, so more scattering can raise them.", "Branches are counted from the lowest at each wavevector.", "The phonons' mesh has 1,458 wavevectors, and a listed mode's share of the heat is that of all its equivalent wavevectors together. The modes nearest Γ also stand for the longer waves that the mesh misses, so their shares, and those of the lowest frequencies, depend on the mesh. The four-phonon rates are sampled at random, so the lifetime and share of a mode that is scattered mostly that way can be far off.", "Tunnelling between branches is in the conductivity, and is left out of the shares of the heat and of the medians.", "The grains' walls are taken to scatter every phonon. The values by axis within one grain have the bulk crystal's tunnelling.", "Wavevectors q are in the reciprocal axes of the conventional cell. After ≡ comes the shortest equivalent one.", "The remaining notes are on the crystal's structure and ground state.", "r²SCAN puts Cu's and Ag's filled d levels too high, so such a compound's gap is typically 0.6 to 1.1 eV too narrow, and can close."], "caution": "Some of these results are doubtful; see the notes after them.", "structure": {"cell": {"a": 7.725, "b": 7.727, "c": 6.614, "beta": 125.33}, "sites": [["Cu", "4a", 0, 0.1403, 0], ["Ga", "4a", 0.0201, 0.3806, 0.5007], ["Se", "4a", 0.1366, 0.1216, 0.7502], ["S", "4a", 0.139, 0.3764, 0.2509]], "relaxed_in": "r²SCAN", "starting_structure": "a calculated one from the Open Quantum Materials Database"}, "values": {"conductivity_W_per_m_K": 3.4, "conductivity_by_axis_W_per_m_K": {"a": 3.4, "b": 3.0, "c": 3.6}, "principal_conductivities_W_per_m_K": [3.0, 3.4, 3.7], "isotopically_pure_conductivity_W_per_m_K": 3.4, "conductivity_in_100_nm_grains_W_per_m_K": 1.9, "conductivity_by_axis_within_one_100_nm_grain_W_per_m_K": {"a": 1.8, "b": 1.8, "c": 2.0}, "frequency_below_which_heat_is_carried_in_100_nm_grains_cm-1": {"50%": 47, "90%": 91}, "percent_of_heat_by_the_lowest_three_branches_in_100_nm_grains": 85, "lattice_thermal_diffusivity_mm2_per_s": 1.7, "isochoric_heat_capacity_MJ_per_m3_K": 2.02, "heat_carriers": {"median_free_path_nm": 68, "median_speed_km_per_s": 2.5, "median_lifetime_ps": 27, "percent_of_heat_capacity_that_carries_half_the_heat": 0.32}, "frequency_below_which_heat_is_carried_cm-1": {"50%": 36, "90%": 66}, "percent_of_heat_by_frequency_cm-1": {"0 to 20": 23, "20 to 30": 14, "30 to 40": 22, "40 to 50": 15, "50 to 60": 12, "60 to 70": 5, "70 to 80": 2, "80 to 90": 1, "90 to 100": 1, "over 100": 5}, "percent_of_heat_by_branch": {"1": 38, "2": 32, "3": 21, "4": 1, "5": 1, "6": 1, "7 to 24": 5}, "modes_that_carry_the_most_heat": [{"branch": 2, "at": "q = (1/9, 0, −1/9)", "equivalent_wavevectors": 2, "frequency_cm-1": 14, "speed_km_per_s": 2.5, "lifetime_ps": 240, "percent_of_heat": 3.2}, {"branch": 3, "at": "q = (1/9, 0, 0)", "equivalent_wavevectors": 2, "frequency_cm-1": 31, "speed_km_per_s": 5.2, "lifetime_ps": 48, "percent_of_heat": 2.8}, {"branch": 1, "at": "q = (1/9, 1/9, 0)", "equivalent_wavevectors": 4, "frequency_cm-1": 18, "speed_km_per_s": 2.8, "lifetime_ps": 92, "percent_of_heat": 2.5}, {"branch": 3, "at": "q = (1/9, 1/9, 0)", "equivalent_wavevectors": 4, "frequency_cm-1": 37, "speed_km_per_s": 4.8, "lifetime_ps": 31, "percent_of_heat": 2.5}, {"branch": 3, "at": "q = (1/9, 1/9, −1/9)", "equivalent_wavevectors": 4, "frequency_cm-1": 37, "speed_km_per_s": 4.8, "lifetime_ps": 30, "percent_of_heat": 2.4}, {"branch": 2, "at": "q = (1/9, 0, 0)", "equivalent_wavevectors": 2, "frequency_cm-1": 14, "speed_km_per_s": 2.4, "lifetime_ps": 200, "percent_of_heat": 2.4}, {"branch": 1, "at": "q = (1/9, 0, −1/9)", "equivalent_wavevectors": 2, "frequency_cm-1": 14, "speed_km_per_s": 2.4, "lifetime_ps": 180, "percent_of_heat": 2.4}, {"branch": 1, "at": "q = (1/9, 1/9, −1/9)", "equivalent_wavevectors": 4, "frequency_cm-1": 18, "speed_km_per_s": 2.9, "lifetime_ps": 83, "percent_of_heat": 2.4}], "heat_capacity_weighted_anharmonic_linewidth_percent_of_frequency": 5.4, "that_linewidth_without_four_phonon_scattering_percent": 3.3, "cubic_forces_at_classical_thermal_displacements_percent_of_harmonic": 29, "four_phonon_percent_of_heat_carrying_phonons_scattering": 20, "tunnelling_percent_of_conductivity": 5}, "ground_state": {"method": "r²SCAN", "program": "dft", "energy_above_hull_meV_per_atom": 5, "magnetic_order": "none"}, "notes_on_the_results": {"notes": ["The direction of the lowest principal value lies along b.", "The conductivity would be 25% higher without four-phonon scattering, and 1% lower in the relaxation-time approximation.", "Our own correction for the longest sound waves, which phono3py's mesh samples poorly, gives 16% of the conductivity.", "Tunnelling isn't calculated again for the mean values without four-phonon scattering, with one isotope of each element and in grains, but is held at 0.18 W/(m K).", "By the fitted force constants, the lowest optical mode at Γ is 74 cm⁻¹, moving the atoms mostly along b, with 62% of its kinetic energy on Cu, 20% on Se and 12% on Ga; and the lowest mode of the waves that double the cell, at the zone-boundary point q = (1, 0, 0) ≡ (0, 1, 0), is 59 cm⁻¹, with 55% of its kinetic energy on Cu and 35% on Se.", "At 600 K its phonons are strongly damped. Heat then also shifts their frequencies, which is left out, and can change the value by a third or more.", "A separate calculation of its harmonic spectrum, by frozen waves, found no imaginary mode at its own wavevectors."]}, "run_times": {"this_property": ["Drawing of randomly displaced supercells: 2 s on 4 vCPUs (AMD EPYC).", "r²SCAN single point, 74 runs: from 11 s (40 atoms, 12 k-points) to 33 s (40 atoms, 24 k-points) on 16 vCPUs (AMD EPYC), summing to 20 min.", "r²SCAN single point, 108 runs: from 17 s (24 atoms, 12 k-points) to 57 s (40 atoms, 2×2×2 k-mesh) on 4 vCPUs (AMD EPYC), summing to 59 min.", "r²SCAN DFPT permittivity and Born charges with their ground state (8 atoms, 128 k-points, further k-points of its own for the field's response): 72 s on 16 vCPUs (AMD EPYC).", "phono3py and FourPhonon, phonon Boltzmann transport with three-phonon scattering and randomly sampled four-phonon processes, after a fit of force constants to given forces (8 atoms, 1,458 three-phonon q-points): 5.1 min on 16 vCPUs (Intel Xeon).", "Together these used 11 vCPU-hours."]}}